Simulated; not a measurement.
{"formula": "CdSe", "space_group": "P6_3mc", "property": "relaxed structure and ground state", "method": {"name": "HSEsol", "program": "dft", "in_general": "The crystal is relaxed with density functional theory in a plane-wave PAW code, using HSEsol, a hybrid of PBEsol with a quarter of exact exchange at short range, with spin. DFT starts from a learned potential's guess (PET-MAD or PET-OMat) where that lies near the starting structure, and from the starting structure too where the guess goes far. A few collinear magnetic orders are tried wherever a moment survives, and the relaxation keeps the starting symmetry unless such an order lowers it. All this is at 0 K, for perfectly ordered crystals, without zero-point energy, spin–orbit coupling, a Hubbard U or long-range dispersion forces. Here r²SCAN relaxes each crystal first and searches its magnetic orders. HSEsol then relaxes it again on a coarser k-mesh, and its energy is corrected to the usual mesh by the change that r²SCAN shows between the two. In HSE06, where we tested it, that leaves an error of about 2 meV per atom in an insulator, and up to 20 in a metal. Where both functionals give a crystal no moments and a gap of over 0.15 eV, and r²SCAN shows that the coarser mesh displaces its structure, that is corrected in the same way.", "caveats": ["HSEsol keeps HSE06's screening length, which HSE06's authors chose partly by its agreement with 13 solids' measured band gaps, and this crystal may have been among them."]}, "structure": {"cell": {"a": 4.296, "c": 6.999}, "sites": [["Cd", "2b", "1/3", "2/3", 0], ["Se", "2b", "1/3", "2/3", 0.376]], "relaxed_in": "HSEsol", "starting_structure": "a measured one from the Crystallography Open Database", "before_relaxation": {"space_group": "P6_3mc", "cell": {"a": 4.299, "c": 7.01}, "sites": [["Cd", "2b", "1/3", "2/3", 0], ["Se", "2b", "1/3", "2/3", 0.3768]]}}, "values": {"volume_Å3_per_atom": 27.97, "density_g_per_cm3": 5.68, "formation_energy_eV_per_atom": -0.729, "band_gap_eV": 1.48, "least_direct_gap_eV": 1.48, "magnetic_order": "none"}, "measured": ["Measured at an unlisted temperature: a = 4.299 Å and c = 7.010 Å (Freeman et al., Acta Crystallographica A, 1977; COD 9016056). The relaxed volume is 0.3% smaller. In the measured cell, the relaxed fractional coordinates put every atom within 0.01 Å of its measured place."], "notes_on_the_results": {"notes": ["Relaxed CdSe: space group P6_3mc, 4 atoms in the primitive cell, 27.97 Å³ per atom, 5.68 g/cm³", "Neighbours: Cd has 4 Se at 2.63 Å [CdSe₄ tetrahedron]. Se has 4 Cd at 2.63 Å.", "Formation energy: −0.729 eV per atom, from hcp Cd (space group P6_3/mmc) and trigonal Se (space group P3_121).", "Magnetism: no moments.", "r²SCAN had relaxed the crystal to 28.88 Å³ per atom.", "Band gap (HSEsol): 1.48 eV, direct, at Γ. On this structure r²SCAN's gap is 1.18 eV, and direct."]}, "run_times": {"this_calculation": ["r²SCAN single point, 4 runs (4 atoms): from 6 s (486 k-points) to 11 s (108 k-points, spin-polarised) on 4 vCPUs (Intel Xeon), summing to 29 s.", "r²SCAN relaxation (4 atoms, 108 k-points, 3 steps): 9 s on 4 vCPUs (Intel Xeon).", "HSEsol relaxation (4 atoms, 75 k-points, 4 steps): 35 s on 16 vCPUs (Intel Xeon).", "r²SCAN single point with band energies, 2 runs (4 atoms, 108 k-points): 3 s (bands at 3 k-points) and 6 s (bands at 64 k-points) on 4 vCPUs (Intel Xeon).", "HSEsol single point (4 atoms, 196 k-points): 14 s on 16 vCPUs (Intel Xeon).", "Together these used 16 vCPU-minutes."]}}